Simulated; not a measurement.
{"formula": "MgNi3Si2", "space_group": "P6/mmm", "property": "electric field gradients and quadrupole couplings", "method": {"name": "r²SCAN", "program": "our DFT code", "known_error": "In our tests on 74 crystals, none a known magnet or with a U, 83 quadrupole couplings lay typically 10% from the measured ones, but small ones can be far off, and in four salts with nearly degenerate d orbitals Fe's Mössbauer splittings were mostly 1.6 to 3 times too large."}, "notes": ["The gradients are for atoms at rest. Vzz is the tensor's principal value of largest size. A coupling is the size of eQVzz/h, for the isotope's tabulated quadrupole moment Q (Stone, IAEA, INDC(NDS)-0833, 2021).", "The gradient at Ni is less sure than the known error says. In our repeats of gradients over 0.3 × 10²¹ V/m² that passed our other checks, our DFT code's and VASP's sizes differed by over a quarter at 17 of 48 sites of Ni and 12 of 44 of Ir, against 4% of all others.", "The gradients are those of the magnetic state, whose order, uneven filling of the orbitals or slight distortion can give a site a gradient or an asymmetry that the structure's symmetry forbids. Where it makes a site's atoms differ, the largest is given. An NQR line leaves out the hyperfine field of that order, which would split it."], "caution": "Some of these results are doubtful; see the notes after them.", "values": {"sites": {"Mg": {"Vzz_1e21_V_per_m2": 0.14, "asymmetry": 0.0, "Vzz_axis": "along c", "isotope": "25Mg", "quadrupole_coupling_size_MHz": 0.696, "highest_NQR_line_MHz": 0.209}, "Ni": {"Vzz_1e21_V_per_m2": 3.69, "asymmetry": 0.05, "isotope": "61Ni", "quadrupole_coupling_size_MHz": 14.5, "highest_NQR_line_MHz": 7.23}, "Si": {"Vzz_1e21_V_per_m2": -5.89, "asymmetry": 0.0}}}, "structure": {"cell": {"a": 4.96, "c": 3.598}, "sites": [["Mg", "1a", 0, 0, 0], ["Ni", "3g", 0.5, 0, 0.5], ["Si", "2c", "1/3", "2/3", 0]], "relaxed_in": "r²SCAN", "starting_structure": "a calculated one from the Alexandria database"}, "ground_state": {"method": "r²SCAN", "program": "our DFT code", "energy_above_hull_meV_per_atom": 34, "magnetic_order": "ferromagnetic", "kind_of_order_is_decided_in_this_method": false}, "notes_on_the_results": {"notes": ["At Mg, a coarser mesh of k-points changes the gradient by 7%.", "At Ni and Si, a coarser mesh of k-points may change the gradient by up to a quarter, or by 0.04 × 10²¹ V/m² where it is small.", "The remaining notes are on the crystal's structure and ground state.", "Another structure of this formula, one from Alexandria in space group P6_3/mmc, lies 10 meV per atom below the crystal.", "The magnetic order is undecided, since the lowest states are too close to rank with confidence. DFT often gives a metal weak moments that the real one lacks, so this one's may not be real."]}, "run_times": {"this_property": ["Our DFT code, r²SCAN single point with electric field gradients (6 atoms, 6,647 k-points, spin-polarised): 42 s on 16 vCPUs (AMD EPYC).", "Our DFT code, r²SCAN single point with electric field gradients (6 atoms, 3,042 k-points, spin-polarised): 71 s on 4 vCPUs (AMD EPYC).", "Together these used 16 vCPU-minutes."]}}